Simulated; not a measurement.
{"formula": "RbTiO(AsO4)", "space_group": "Pna2_1", "property": "relaxed structure and ground state", "method": {"name": "PBE", "program": "dft", "in_general": "The crystal is relaxed with density functional theory in a plane-wave PAW code, using PBE, a GGA functional, with spin. DFT starts from a learned potential's guess (PET-MAD or PET-OMat) where that lies near the starting structure, and from the starting structure too where the guess goes far. A few collinear magnetic orders are tried wherever a moment survives, and the relaxation keeps the starting symmetry unless such an order lowers it. All this is at 0 K, for perfectly ordered crystals, without zero-point energy, spin–orbit coupling, a Hubbard U or long-range dispersion forces."}, "structure": {"cell": {"a": 13.456, "b": 6.777, "c": 10.899}, "sites": [["Rb", "4a", 0.1096, 0.1943, 0], ["Rb", "4a", 0.1182, 0.7822, 0.2493], ["Ti", "4a", 0.1286, 0.5048, 0.5717], ["Ti", "4a", 0.2479, 0.7668, 0.8221], ["As", "4a", 0.0002, 0.3321, 0.315], ["As", "4a", 0.1795, 0.0066, 0.5627], ["O", "4a", 0.0117, 0.5355, 0.6813], ["O", "4a", 0.0136, 0.4944, 0.4312], ["O", "4a", 0.1011, 0.8189, 0.838], ["O", "4a", 0.1043, 0.1897, 0.292], ["O", "4a", 0.1076, 0.2068, 0.5955], ["O", "4a", 0.1097, 0.8046, 0.5261], ["O", "4a", 0.218, 0.5619, 0.6835], ["O", "4a", 0.2175, 0.4471, 0.4353], ["O", "4a", 0.2426, 0.544, 0.9391], ["O", "4a", 0.243, 0.4619, 0.1843]], "relaxed_in": "PBE", "starting_structure": "a measured one from the Crystallography Open Database", "before_relaxation": {"space_group": "Pna2_1", "cell": {"a": 13.26, "b": 6.677, "c": 10.766}, "sites": [["Rb", "4a", 0.1092, 0.1936, 0], ["Rb", "4a", 0.1171, 0.7824, 0.2474], ["Ti", "4a", 0.126, 0.5053, 0.5757], ["Ti", "4a", 0.2487, 0.7699, 0.8263], ["As", "4a", 0.0003, 0.3284, 0.3188], ["As", "4a", 0.1797, 0.005, 0.5642], ["O", "4a", 0.0106, 0.539, 0.686], ["O", "4a", 0.0122, 0.489, 0.4349], ["O", "4a", 0.1, 0.8235, 0.8382], ["O", "4a", 0.1052, 0.1877, 0.2965], ["O", "4a", 0.107, 0.2036, 0.5959], ["O", "4a", 0.1102, 0.8031, 0.5286], ["O", "4a", 0.2176, 0.5566, 0.6853], ["O", "4a", 0.2187, 0.4524, 0.4357], ["O", "4a", 0.2412, 0.5448, 0.9424], ["O", "4a", 0.2429, 0.459, 0.1844]]}}, "values": {"volume_Å3_per_atom": 15.53, "density_g_per_cm3": 3.85, "formation_energy_eV_per_atom": -2.132, "band_gap_eV": 3.19, "least_direct_gap_eV": 3.19, "magnetic_order": "none"}, "measured": ["Measured at 295 K: a = 13.260 Å, b = 6.677 Å and c = 10.766 Å (Nordborg et al., Acta Crystallographica C, 2000; COD 2010745). The relaxed volume is 4.3% larger. In the measured cell, the relaxed fractional coordinates put every atom within 0.05 Å of its measured place."], "notes_on_the_results": {"notes": ["Relaxed RbTiO(AsO₄): space group Pna2_1, 64 atoms in the primitive cell, 15.53 Å³ per atom, 3.85 g/cm³", "Neighbours: Rb1 and Rb2 have 9 O at 2.79 to 3.47 Å [more O from 3.86 Å]. Ti1 and Ti2 have 6 O at 1.76 to 2.18 Å [TiO₆ octahedron, uneven bonds, angles 77 to 103°]. As1 and As2 have 4 O at 1.69 to 1.73 Å [AsO₄ tetrahedron, angles 104 to 113°]. O1, O2, O6 and O9 have 1 As at 1.69 to 1.73 Å, 1 Ti at 1.98 to 2.18 Å (As–O–Ti 126 to 131°) and 2 Rb at 2.79 to 3.31 Å. O3 and O5 have 1 As at 1.70 to 1.72 Å, 1 Ti at 2.01 to 2.06 Å (As–O–Ti 131 to 133°) and 1 Rb at 3.10 to 3.47 Å. O4 and O10 have 1 As at 1.71 to 1.72 Å, 1 Ti at 2.00 to 2.08 Å (As–O–Ti 128 to 131°) and 2 Rb (1 at 2.81 to 2.83 and 1 at 3.18 to 3.25 Å). O7 has 2 Ti at 1.76 and 2.09 Å (141° apart) and 2 Rb at 2.99 and 3.19 Å. O8 has 2 Ti at 1.80 and 1.95 Å (145° apart) and 2 Rb at 2.95 and 3.32 Å. The shortest Rb–As distance is 3.51 Å, Ti–Ti 3.57 Å, Rb–Ti 3.83 Å and Rb–Rb 3.90 Å.", "Formation energy: −2.132 eV per atom, from bcc Rb (space group Im-3m), hcp Ti (space group P6_3/mmc), grey As (space group R-3m) and O₂ molecules.", "Magnetism: no moments survive from a start with parallel spins.", "Band gap (PBE): 3.19 eV, direct, at Γ."]}, "run_times": {"this_calculation": ["The learned potential PET-MAD, first guess at the structure, which DFT may not use (64 atoms): 22 s on 4 vCPUs (AMD EPYC).", "PBE single point, 2 runs (64 atoms): 40 s (12 k-points, spin-polarised) and 42 s (54 k-points) on 16 vCPUs (Intel Xeon).", "PBE relaxation (64 atoms, 12 k-points, 9 steps): 54 s on 16 vCPUs (Intel Xeon).", "PBE single point with band energies, 2 runs (64 atoms, 12 k-points): 25 s (bands at 9 k-points) and 43 s (bands at 27 k-points) on 16 vCPUs (Intel Xeon).", "Together these used 56 vCPU-minutes."]}}